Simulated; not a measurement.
{"formula": "AuAlTe2", "space_group": "Ibam", "property": "electronic permittivity and Born charges", "method": {"name": "HSE06 perturbation theory, with the ions held, on the structure from r²SCAN+rVV10", "program": "dft", "known_error": "In our tests of HSE06 on 19 crystals without moments, the electronic permittivity was typically 2% from the measured one, and at worst 35% too low."}, "notes": ["The indices and the reflectance, at normal incidence, hold well below the gap and above the vibrations, and the polarisability is by Clausius and Mossotti's relation. A single permittivity is a mean over directions, and the single index and the reflectance follow from the mean electronic permittivity. The principal indices are listed lowest first, and the birefringence is their spread.", "Tensors have x along a and y in the plane of a and b, and a Born tensor is that of the atom at its site's listed position, with a row for each direction of the field.", "The structure's stability wasn't tested in HSE06.", "The values leave out spin–orbit coupling.", "The remaining notes are on the crystal's structure and ground state.", "Without spin–orbit coupling, a narrow gap in r²SCAN+rVV10 of a compound of Sb, Te, Hg or Tl can be too wide as well as too narrow."], "caution": "Some of these results are doubtful; see the notes after them.", "values": {"electronic_permittivity": 7.98, "refractive_index": 2.82, "principal_refractive_indices": [2.638, 2.838, 2.987], "birefringence": 0.349, "reflectance_below_the_gap": 0.228, "electronic_polarisability_Å3_per_formula_unit": 19.5, "electronic_permittivity_tensor": [[8.92, 0, 0], [0, 6.96, 0], [0, 0, 8.06]], "born_charges_e": [{"site": "Au", "mean": 0.42, "tensor": [[0.76, -0.33, 0], [-0.32, 0.32, 0], [0, 0, 0.18]]}, {"site": "Al", "mean": 2.36, "tensor": [[2.59, 0, 0], [0, 1.42, 0], [0, 0, 3.08]]}, {"site": "Te", "mean": -1.39, "tensor": [[-1.68, 0.64, 0], [0.26, -0.87, 0], [0, 0, -1.63]]}]}, "structure": {"cell": {"a": 7.119, "b": 9.928, "c": 6.623}, "sites": [["Au", "4c", 0, 0, 0], ["Al", "4b", 0.5, 0, 0.25], ["Te", "8j", 0.2004, 0.3496, 0]], "relaxed_in": "r²SCAN+rVV10", "starting_structure": "a calculated one from the Open Quantum Materials Database"}, "ground_state": {"method": "r²SCAN+rVV10", "program": "dft", "energy_above_hull_meV_per_atom": 7, "magnetic_order": "none"}, "notes_on_the_results": {"notes": ["Those differ slightly, which adds to the error of any difference between the runs, and can by itself fail a check.", "The field's first k-mesh was too coarse, so HSE06's response is from a finer one.", "Light that passes straight through the layers has indices of 2.838 and 2.987, which differ by 0.149.", "Where the gap without exact exchange is narrow or closed, as it is here, HSE06's electronic permittivity can be far off.", "The remaining notes are on the crystal's structure and ground state.", "Learned potentials relaxed some other structures of this formula and put them higher, and DFT didn't calculate them, so one may still be lower."]}, "run_times": {"this_property": ["HSE06 single point (8 atoms, 45 k-points): 19 s on 16 vCPUs (AMD EPYC).", "HSE06 DFPT permittivity and Born charges with their ground state (8 atoms, 45 k-points): 15 min on 32 vCPUs (AMD EPYC).", "r²SCAN DFPT permittivity and Born charges with their ground state (8 atoms, 45 k-points): 3.3 min on 4 vCPUs (AMD EPYC).", "r²SCAN DFPT permittivity and Born charges with their ground state (8 atoms, 5×5×5 k-mesh, 7×7×7 k-mesh for the density and further k-points of its own for the field's response): 47 s on 16 vCPUs (AMD EPYC).", "HSE06 DFPT permittivity and Born charges with their ground state (8 atoms, 180 k-points, further k-points of its own for the field's response): 2.9 min on 32 vCPUs (AMD EPYC).", "Together these used 9.9 vCPU-hours."]}}